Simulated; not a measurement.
{"formula": "CaCuSbSe3", "space_group": "P2_1/m", "property": "effective masses", "method": {"name": "r²SCAN without spin–orbit coupling or phonons, as the bare bands' conductivity masses, averaged over each edge's carriers at 300 K", "program": "Our DFT code and BoltzTraP2 26.3.1", "known_error": "In our tests against HSE06 with spin–orbit coupling, r²SCAN's mean masses were 8% off for the electrons of 12 semiconductors and 13% off for the holes of nine, which were mostly too light."}, "notes": ["A carrier's mass is the harmonic mean over directions.", "The distance to the next band is the least at one k-point, among the states within 0.1 eV of the edge.", "Spin–orbit coupling on its heavy atoms can change the masses markedly.", "Values are capped at 50 mₑ. A heavier mass is only rough, and the interpolation's noise can make it far too light.", "Coordinates of k are in the reciprocal axes of the conventional cell.", "The remaining notes are on the crystal's structure and ground state.", "r²SCAN puts Cu's and Ag's filled d levels too high, so such a compound's gap is typically 0.6 to 1.1 eV too narrow, and can close.", "With spin–orbit coupling a gap in r²SCAN is usually too narrow, so it needn't be nearer the real one than the gap without."], "structure": {"cell": {"a": 8.451, "b": 4.002, "c": 8.804, "beta": 101.53}, "sites": [["Ca", "2e", 0.1745, 0.25, 0.2443], ["Cu", "2e", 0.073, 0.25, 0.5743], ["Sb", "2e", 0.6667, 0.25, 0.1598], ["Se", "2e", 0.1022, 0.25, 0.8702], ["Se", "2e", 0.5811, 0.25, 0.8341], ["Se", "2e", 0.7755, 0.25, 0.495]], "relaxed_in": "r²SCAN", "starting_structure": "a calculated one from the Alexandria database"}, "values": {"electron_mass_mₑ": 0.33, "electron_masses_by_direction_mₑ": {"along b": 0.15, "at 2° from a": 0.41, "at 2° from the normal to the ab plane": 8.1}, "electron_density_of_states_mass_mₑ": 0.81, "effective_density_of_conduction_states_at_300_K_per_cm3": 1.8e+19, "conduction_bottom_at": "near k = (0.52, 0, −0.16)", "distance_to_the_next_conduction_band_eV": 0.37, "hole_mass_mₑ": 1.2, "hole_masses_by_direction_mₑ": {"along b": 0.42, "at 18° from [10−1]": "over 50", "at 20° from the normal to the bc plane": "over 50"}, "hole_density_of_states_mass_mₑ": 4.8, "effective_density_of_valence_states_at_300_K_per_cm3": 2.6e+20, "valence_top_at": "zone-boundary point k = (0, 0, 0.5)", "distance_to_the_next_valence_band_eV": 0.24}, "ground_state": {"method": "r²SCAN", "program": "our DFT code", "energy_above_hull_meV_per_atom": 84, "magnetic_order": "none"}, "repeats": [{"of": "a calculation of effective masses", "report": ["Carrier masses, on the structure that our DFT code relaxed, by BoltzTraP2 on VASP's bands in r²SCAN without spin–orbit coupling, whose gap is 0.84 eV. They are averaged over the carriers in all of a band edge's valleys at 300 K, with one relaxation time. Below, k is in the reciprocal axes of the conventional cell.", "Electrons, whose edge lies at a point near k = (0.52, 0, −0.16): 0.15 mₑ along b, 0.41 at 2° from a and 8.21 at 2° from the normal to the ab plane, with a harmonic mean of 0.33. Their density-of-states mass, with all bands and valleys, is 0.82 mₑ. At the edge's own wavevector, the next band lies 0.52 eV higher. Among the states within 0.1 eV of the edge, that vertical distance falls to about 0.37 eV.", "Holes, whose edge lies at the zone-boundary point k = (0, 0, 0.5): 0.42 mₑ along b, 55 at 20° from c and 77 at 20° from the normal to the bc plane, with a harmonic mean of 1.25. Their density-of-states mass, with all bands and valleys, is 4.81 mₑ. At the edge's own wavevector, the next band lies 0.42 eV lower. Among the states within 0.1 eV of the edge, that vertical distance falls to about 0.24 eV.", "A mass over 50 mₑ is only rough, and the interpolation's noise can make it far too light.", "Each run chooses its own uniform k-mesh, which here has 180 points, so part of any difference from another run may be the mesh's."], "run_times": {"this_calculation": ["BoltzTraP2, band interpolation and Boltzmann transport (12 atoms, 4 bands, 739 irreducible k-points): 37 s on 4 vCPUs (AMD EPYC)."]}}], "notes_on_the_results": {"notes": ["Holes, whose edge lies at the zone-boundary point k = (0, 0, 0.5): 0.42 mₑ along b, 54 at 18° from [10−1] and 75 at 20° from the normal to the bc plane, with a harmonic mean of 1.25. Their density-of-states mass, with all bands and valleys, is 4.78 mₑ. At the edge's own wavevector, the next band lies 0.42 eV lower. Among the states within 0.1 eV of the edge, that vertical distance falls to about 0.24 eV."]}, "run_times": {"this_property": ["Our DFT code, r²SCAN single point with band energies, 6 runs (12 atoms, 80 k-points): from 11 s (bands at 56 k-points) to 25 s (bands at 320 k-points) on 16 vCPUs (AMD EPYC), summing to 1.9 min.", "Our DFT code, r²SCAN single point with band energies (12 atoms, 80 k-points, bands at 1 k-point): 15 s on 4 vCPUs (AMD EPYC).", "BoltzTraP2, band interpolation and Boltzmann transport (12 atoms, 4 bands, 739 irreducible k-points): 34 s on 4 vCPUs (AMD EPYC).", "Together these used 33 vCPU-minutes."]}}